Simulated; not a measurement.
{"formula": "Pb3BiV3O12", "space_group": "Cc", "property": "the gap in a hybrid whose share of exact exchange follows the crystal's screening", "method": {"name": "a dielectric-dependent hybrid, starting from the crystal as relaxed in r²SCAN", "program": "dft", "run_in": "DD-r²SCANH with spin–orbit coupling", "in_general": "DD-r²SCANH is r²SCAN with a share 1/ε∞ of exact exchange at every range. Elements beyond Ni bring spin–orbit coupling, except beside some lanthanides. Zero-point motion, narrowing wide gaps by up to 1 eV, is omitted. Allowing for both, over 39 solids (Riemelmoser et al., 2026, Nat. Commun. 17, 8323) its mean error was 0.1 eV for gaps under 4.5 eV and 0.4 above. HSE06 rivals it only below 2 eV. The DFT code gives the permittivity and the levels, and our own scripts find the band edges among them.", "caveats": ["This hybrid has no fitted number, but its authors chose r²SCAN as its base by agreement with measured band gaps, and this crystal may have been among those compared.", "The real crystal is cubic, with Pb and Bi mixed on one site. This is an ordered model of it."]}, "notes": ["The DFT code calculated the crystal as relaxed in r²SCAN, with no atom moved, in the dielectric-dependent hybrid DD-r²SCANH, which here is r²SCAN with 21.7% exact exchange at every range."], "structure": {"cell": {"a": 10.793, "b": 15.259, "c": 9.339, "beta": 125.29}, "sites": [["Pb", "4a", 0, -0.0011, 0], ["Pb", "4a", 0.0828, 0.4217, 0.3463], ["Pb", "4a", 0.0958, 0.2506, 0.6848], ["Bi", "4a", 0.3375, 0.1646, 0.3456], ["V", "4a", 0.2526, 0.3719, 0.0987], ["V", "4a", 0.3135, 0.0628, 0.9693], ["V", "4a", 0.4429, 0.3104, 0.7148], ["O", "4a", 0.0514, 0.1165, 0.1912], ["O", "4a", 0.068, 0.3469, 0.9228], ["O", "4a", 0.1491, 0.0799, 0.7709], ["O", "4a", 0.2529, 0.3288, 0.5703], ["O", "4a", 0.2594, 0.4041, 0.2769], ["O", "4a", 0.2826, 0.0776, 0.1304], ["O", "4a", 0.3141, 0.4564, 0.037], ["O", "4a", 0.3626, 0.2798, 0.1536], ["O", "4a", 0.3806, 0.0427, 0.4876], ["O", "4a", 0.4449, 0.1335, 0.9941], ["O", "4a", 0.4794, 0.2067, 0.6742], ["O", "4a", 0.4879, 0.3211, 0.9214]], "relaxed_in": "r²SCAN", "starting_structure": "a calculated one from the Materials Project"}, "values": {"band_gap_by_DD-r²SCANH_in_eV": 4.12, "excess_of_the_least_direct_gap_over_the_band_gap_by_DD-r²SCANH_in_eV": 0.16, "electronic_permittivity_by_r²SCAN": 4.61}, "notes_on_the_results": {"notes": ["That share is the inverse of the electronic permittivity, which by perturbation theory in r²SCAN is 4.61, the mean of the principal values 4.58, 4.60 and 4.64.", "Band gap in DD-r²SCANH, with spin–orbit coupling: 4.12 eV, indirect, from the zone-boundary point k = (1, 0, −0.5) to a point near k = (0.33, 1, −0.08). The least direct gap is 4.27 eV, at a point near k = (0.03, 1, −0.43). Without the coupling the band gap is 4.43 eV. The change that the coupling makes was found on a coarser k-mesh. Here k is in the reciprocal axes of the conventional cell."]}, "run_times": {"this_calculation": ["r²SCAN DFPT permittivity and Born charges with their ground state (38 atoms, 3×3×3 k-mesh, further k-points of its own for the field's response): 60 s on 16 vCPUs (AMD EPYC).", "r²SCAN-based global hybrid single point with band energies (38 atoms, 3×3×3 k-mesh, bands at 7 k-points): 5.0 min on 32 vCPUs (AMD EPYC).", "r²SCAN-based global hybrid single point with band energies (38 atoms, 8 k-points, bands at 5 k-points): 6.1 min on 16 vCPUs (Intel Xeon).", "r²SCAN+SOC single point with band energies (38 atoms, 16 k-points, with a search for the band edges over many further k-points): 61 s on 16 vCPUs (AMD EPYC).", "r²SCAN-based global hybrid+SOC single point with band energies (38 atoms, 8 k-points, bands at 4 k-points): 2.2 h on 8 vCPUs (AMD EPYC).", "Together these used 23 vCPU-hours."]}}